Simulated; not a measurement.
{"formula": "NbC", "space_group": "Fm-3m", "property": "surface energy and work function", "of": {"face": "(1 1 0)", "termination": "half a plane of NbC, with NbC at 1.58 Å beneath it as cut"}, "method": {"name": "r²SCAN on a slab", "program": "dft", "known_error": "In our r²SCAN tests, work functions were 0.2 eV too low on average and up to 0.7 (37 faces of 16 crystals), and five elements' mean surface energies within 21% of measurement; compounds' are untested."}, "notes": ["The surface stress is rough: in our test on one face of a metal, it went from 0.8 to 1.9 N/m with the mesh and the thickness.", "The cut leaves half of one plane on each side, and a face that ends in a whole plane can have very different values.", "The cut breaks 49.3 Nb–Nb (3.17 Å) and 28.2 Nb–C (2.24 Å) bonds per nm², for the two new faces together.", "The slab is bare and stoichiometric. A learned potential (PET-OMat) chose its cut and starting positions, from which r²SCAN relaxed it. A reconstruction may have been missed, and no other thickness was tried."], "values": {"surface_energy_J_per_m2": 2.34, "work_function_eV": 3.65, "tensile_surface_stress_averaged_over_directions_N_per_m": 2.0, "outer_atoms_move_out_from_slab_middle_A": {"Nb": -0.26, "C": -0.06}}, "measured": ["Measured on NbC (Fm-3m): mean surface energy 2.35 J/m².", "Measured on NbC (Fm-3m): work function 3.8 eV.", "Measured on NbC (Fm-3m): work function 4.02 eV (298 K)."], "structure": {"cell": {"a": 4.482}, "sites": [["Nb", "4a", 0, 0, 0], ["C", "4b", 0.5, 0.5, 0.5]], "relaxed_in": "r²SCAN", "starting_structure": "a measured one from the Crystallography Open Database", "slab": {"atoms": 40, "thickness_A": 15.8, "surface_cell": {"a": 4.48, "b": 6.34, "gamma": 90.0}}}, "ground_state": {"method": "r²SCAN", "program": "dft", "energy_above_hull_meV_per_atom": 5, "magnetic_order": "none"}, "notes_on_the_results": {"notes": ["Another cut of this face gives 3.17 J/m²."]}, "run_times": {"this_property": ["The learned potential PET-OMat, screening and relaxations of candidate slabs, 3 runs (at most 112 atoms): from 19 s (1 face) to 50 s (7 faces) on 16 vCPUs (AMD EPYC), summing to 93 s.", "r²SCAN relaxation in a fixed cell, 4 runs (cell with vacuum): from 13 s (14 atoms, 144 k-points, 4 steps) to 2.7 min (40 atoms, 54 k-points, 5 steps) on 16 vCPUs, summing to 5.8 min.", "r²SCAN single point, 5 runs: from 12 s (14 atoms, 324 k-points, cell with vacuum) to 53 s (4 atoms, 4,797 k-points) on 4 vCPUs, summing to 2.0 min.", "r²SCAN single point, 3 runs (cell with vacuum): from 24 s (20 atoms, 234 k-points) to 53 s (40 atoms, 117 k-points) on 16 vCPUs, summing to 1.8 min.", "Together these used 2.6 vCPU-hours.", "These runs were for 4 cuts of its faces together."]}}